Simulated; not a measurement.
{"material": "amorphous SiO₂/largely crystalline HfO₂ with an oxide layer of 75% Ba and 25% Mg", "family": "dipole layers between amorphous silica and largely crystalline hafnia", "design": {"dopant": "Ba", "codopant": "Mg", "share": 25}, "added_cations_1e14_per_cm2": {"Ba": 5.44, "Mg": 1.81}, "method": "Learned potentials made this structure. NEP89 quenched the two films, and PET-MAD relaxed them, and then, with every mass set to 25 u, melted the middle of the stack at 5000 K, held it at 3200 K for 4.5 ps, cooled it to 1400 K in 9 ps and then to 100 K, and relaxed it. r²SCAN at 500 eV (PAW, Γ point, dipole correction) then relaxed it for up to 12 steps, towards 0.12 eV/Å. Atoms tagged 0 stayed where the potentials put them, and those tagged 2 moved as one body. The undoped stacks' and crystalline oxides' values were calculated beforehand in the DFT code, with the same PAW files. A threshold shift is the vacuum step of a blank, which is the same stack with a layer of HfO₂, less this stack's.", "check_against_measurements": "This method missed its check: for six elements, differences between mean shifts were 0.32 V off, where 0.25 was allowed and predicting no change gives 0.44. That supports a large change's direction, and not its size. The other quantities are unchecked. No measured shift was compared for Ba.", "limits": "There is no silicon channel, gate metal or fixed charge, and the layer was put at the interface by hand. The potentials have no explicit long-range electrostatics. PET-MAD's energies favour large dipoles more than r²SCAN's do, so it probably exaggerates differences between layers. The slab's free faces can set its gap. The melt's height is fixed by an assumed volume for each oxide, which the added thickness mostly repeats.", "note": "This is one small glass. Its step scatters from glass to glass by 0.6 to 1.2 V, depending on the layer, so only the mean of many is a prediction. A state's shares are as the DFT code divides it among the atoms, and another division would give other shares.", "zero_of_the_shifts": "The blank only adds HfO₂ to HfO₂, which should shift nothing, yet its vacuum step lies 0.26 ± 0.05 V from that of the stack with no layer, for an unknown cause. So the zero of these shifts is unsure by about that much, and those from the blank were mostly more negative than the measured ones.", "threshold_shift_of_all_cells_V": {"mean": -1.314, "standard_error": 0.082, "cells": 126, "mean_from_the_stack_with_no_layer": -1.048}, "r2SCAN": {"vacuum_step_hafnia_less_silica_eV": -0.597, "slab_gap_eV": 3.906, "highest_filled_state_shares": {"O": 0.93, "Si": 0.03, "Hf": 0.0, "Mg": 0.0, "Ba": 0.03}, "lowest_empty_state_shares": {"O": 0.59, "Si": 0.22, "Hf": 0.05, "Mg": 0.02, "Ba": 0.11}, "threshold_shift_V": -0.171, "largest_force_left_eV_per_angstrom": 0.113, "dopants": {"Ba": {"effective_coordination_number": 5.09, "oxygen_bond_angstrom": 2.706, "share_of_its_oxygens_on_Si": 0.46, "share_of_its_oxygens_on_Hf": 0.58}, "Mg": {"effective_coordination_number": 4.14, "oxygen_bond_angstrom": 2.025, "share_of_its_oxygens_on_Si": 0.56, "share_of_its_oxygens_on_Hf": 0.44}}, "Si_O_Si_bridges": 43, "oxygens_on_one_Si": 10, "O_O_bonds": 0}, "structure_from_the_learned_potentials": {"cell_angstrom": [10.5, 10.5, 30.0], "elements": "O Si Si O O Si Si O O Si O O O O O O Si Si O O O O O Si O O O O O Si O O Si Si Si O O O O O Si O Si O O Si O Si O O O O O O Si Si Si O Si O Si O O O O O Si Si Si O O O O O Hf O O O O O Hf O Hf O Hf O O O O Hf O O O O O Hf O Hf Hf O Hf O O Hf Hf O O O O Hf O O Hf O O Hf Hf O Hf Hf O Hf Hf O O O Hf O O O O Hf O Hf O O Hf Hf O O O O O O O O O Mg O Ba Ba O Mg Ba O Ba Ba Ba O O", "tags": "1000100101101101111100110000111110100111001011001001100111001011001001112222122121212212112222211222212112121122122112121111112121122112221111111111111111111111", "positions_angstrom": [[1.022, 0.42, 12.863], [0.858, 0.258, 6.878], [0.683, 7.931, 6.53], [0.767, 7.976, 8.161], [5.139, 2.679, 12.179], [5.648, 7.048, 6.785], [1.409, 3.101, 6.944], [0.942, 2.424, 11.055], [6.904, 7.275, 5.733], [1.667, 9.738, 13.781], [9.786, 8.054, 16.777], [8.52, 2.298, 8.406], [4.039, 0.164, 12.084], [6.667, 0.186, 12.921], [2.857, 6.079, 8.25], [0.422, 9.282, 14.757], [8.64, 6.924, 12.768], [3.929, 1.711, 11.818], [9.887, 9.162, 9.84], [2.085, 9.086, 10.319], [10.346, 3.455, 6.685], [1.143, 9.414, 5.996], [2.861, 10.133, 14.777], [8.557, 9.352, 10.718], [4.306, 6.373, 6.129], [8.108, 4.556, 7.184], [7.948, 8.412, 7.817], [8.141, 2.042, 5.933], [8.863, 0.208, 11.516], [7.979, 2.856, 9.829], [9.658, 6.033, 11.823], [2.74, 4.338, 10.276], [2.846, 8.166, 11.423], [8.178, 8.204, 6.197], [7.659, 1.136, 12.126], [1.36, 10.481, 8.401], [1.685, 6.778, 6.003], [2.74, 2.358, 12.876], [6.983, 9.406, 9.903], [9.258, 7.374, 14.208], [8.206, 0.493, 6.486], [6.148, 6.028, 7.933], [9.12, 3.036, 14.116], [6.993, 0.261, 7.581], [7.184, 6.264, 12.962], [10.489, 7.757, 15.328], [1.627, 2.932, 8.53], [8.802, 3.104, 7.01], [8.298, 8.204, 11.792], [5.395, 8.51, 7.514], [6.852, 3.969, 9.436], [9.15, 3.763, 10.511], [2.419, 6.674, 10.896], [9.749, 0.4, 7.001], [2.838, 5.842, 6.656], [2.137, 2.832, 10.033], [9.577, 5.331, 10.38], [4.433, 8.011, 11.594], [6.639, 9.308, 8.25], [1.596, 1.596, 6.31], [1.163, 2.013, 12.629], [2.412, 4.269, 6.371], [2.116, 8.45, 12.853], [7.196, 1.773, 10.673], [9.667, 7.594, 6.007], [8.064, 9.692, 5.492], [2.083, 5.701, 9.674], [0.899, 9.18, 9.252], [7.376, 5.182, 8.502], [8.413, 6.02, 9.431], [0.192, 2.832, 13.626], [3.396, 1.884, 10.266], [4.605, 6.517, 22.697], [4.275, 8.266, 24.508], [3.126, 10.017, 24.082], [7.084, 4.767, 24.462], [5.874, 1.25, 20.835], [9.528, 8.27, 24.505], [7.126, 10.02, 22.502], [0.667, 4.72, 20.833], [0.463, 1.267, 22.976], [6.237, 7.033, 15.825], [5.719, 4.766, 22.983], [0.847, 6.442, 18.746], [3.129, 3.016, 24.08], [1.832, 4.772, 24.458], [3.174, 4.678, 20.11], [7.132, 6.511, 22.5], [3.23, 1.478, 20.165], [7.211, 10.011, 20.396], [4.602, 3.017, 22.689], [4.601, 10.019, 22.697], [9.854, 6.52, 22.692], [1.83, 1.267, 24.448], [9.527, 4.772, 24.508], [1.975, 9.953, 20.336], [3.369, 9.91, 18.685], [8.382, 6.517, 24.085], [5.718, 1.269, 22.987], [9.525, 1.263, 24.504], [8.381, 3.018, 24.09], [5.967, 8.361, 20.907], [1.877, 3.021, 22.496], [2.058, 3.093, 20.443], [2.154, 6.529, 20.239], [7.133, 3.017, 22.504], [3.934, 1.899, 17.202], [9.853, 3.021, 22.7], [0.76, 8.272, 20.756], [8.154, 2.909, 17.12], [9.847, 10.017, 22.687], [7.086, 8.266, 24.454], [6.803, 5.439, 14.867], [1.877, 10.014, 22.495], [1.882, 6.516, 22.496], [7.15, 2.875, 20.396], [7.254, 6.68, 20.293], [4.272, 1.271, 24.508], [4.595, 8.319, 19.238], [3.129, 6.516, 24.083], [3.274, 8.289, 20.738], [4.678, 1.13, 18.814], [10.228, 4.787, 18.825], [8.807, 5.968, 19.448], [6.289, 2.544, 18.609], [0.544, 10.147, 18.868], [0.468, 4.771, 22.981], [8.629, 4.526, 14.341], [1.834, 8.269, 24.452], [0.781, 1.233, 20.931], [8.843, 2.095, 15.411], [8.381, 10.016, 24.084], [7.083, 1.271, 24.463], [9.933, 1.35, 19.323], [8.377, 8.572, 19.748], [4.274, 4.763, 24.503], [0.467, 8.27, 22.977], [5.715, 8.268, 22.984], [0.859, 2.852, 18.803], [8.45, 1.09, 20.639], [6.08, 6.948, 18.763], [8.76, 1.008, 17.765], [6.621, 3.858, 16.221], [6.362, 4.755, 20.706], [5.984, 9.978, 18.716], [3.407, 6.91, 18.574], [8.188, 2.393, 12.944], [10.151, 8.093, 18.867], [0.48, 5.469, 9.562], [3.612, 7.278, 14.987], [4.828, 4.814, 18.032], [5.018, 4.972, 14.208], [5.54, 9.562, 11.815], [5.055, 2.185, 14.69], [1.253, 6.816, 15.316], [1.59, 0.762, 16.657], [7.57, 9.092, 16.521], [5.141, 5.15, 11.638], [9.521, 4.289, 17.069], [8.799, 3.229, 19.315]]}, "structure_after_r2SCAN": {"cell_angstrom": [10.5, 10.5, 30.0], "elements": "O Si Si O O Si Si O O Si O O O O O O Si Si O O O O O Si O O O O O Si O O Si Si Si O O O O O Si O Si O O Si O Si O O O O O O Si Si Si O Si O Si O O O O O Si Si Si O O O O O Hf O O O O O Hf O Hf O Hf O O O O Hf O O O O O Hf O Hf Hf O Hf O O Hf Hf O O O O Hf O O Hf O O Hf Hf O Hf Hf O Hf Hf O O O Hf O O O O Hf O Hf O O Hf Hf O O O O O O O O O Mg O Ba Ba O Mg Ba O Ba Ba Ba O O", "tags": "1000100101101101111100110000111110100111001011001001100111001011001001112222122121212212112222211222212112121122122112121111112121122112221111111111111111111111", "positions_angstrom": [[1.092, 0.304, 12.896], [0.858, 0.258, 6.878], [0.683, 7.931, 6.53], [0.767, 7.976, 8.161], [5.204, 2.57, 12.118], [5.648, 7.048, 6.785], [1.409, 3.101, 6.944], [0.989, 2.268, 11.005], [6.904, 7.275, 5.733], [1.783, 9.623, 13.784], [9.967, 7.82, 16.768], [8.52, 2.298, 8.406], [4.059, 0.065, 11.926], [6.646, 0.146, 12.882], [2.857, 6.079, 8.25], [0.583, 9.138, 14.8], [8.695, 6.868, 12.753], [3.985, 1.627, 11.733], [9.892, 9.157, 9.845], [2.095, 9.053, 10.308], [10.346, 3.455, 6.685], [1.143, 9.414, 5.996], [3.021, 10.007, 14.728], [8.567, 9.318, 10.733], [4.306, 6.373, 6.129], [8.108, 4.556, 7.184], [7.948, 8.412, 7.817], [8.141, 2.042, 5.933], [8.875, 0.156, 11.56], [7.991, 2.855, 9.829], [9.73, 6.032, 11.782], [2.722, 4.299, 10.29], [2.882, 8.116, 11.383], [8.178, 8.204, 6.197], [7.662, 1.1, 12.117], [1.36, 10.481, 8.401], [1.685, 6.778, 6.003], [2.803, 2.251, 12.796], [6.993, 9.384, 9.907], [9.334, 7.322, 14.182], [8.206, 0.493, 6.486], [6.148, 6.028, 7.933], [9.209, 2.94, 14.082], [6.993, 0.261, 7.581], [7.265, 6.152, 12.941], [10.615, 7.594, 15.287], [1.627, 2.932, 8.53], [8.802, 3.104, 7.01], [8.3, 8.151, 11.79], [5.395, 8.51, 7.514], [6.852, 3.969, 9.436], [9.162, 3.757, 10.515], [2.407, 6.64, 10.87], [9.749, 0.4, 7.001], [2.838, 5.842, 6.656], [2.17, 2.778, 10.012], [9.601, 5.319, 10.351], [4.471, 7.913, 11.533], [6.639, 9.308, 8.25], [1.596, 1.596, 6.31], [1.228, 1.885, 12.585], [2.412, 4.269, 6.371], [2.184, 8.354, 12.831], [7.247, 1.735, 10.65], [9.667, 7.594, 6.007], [8.064, 9.692, 5.492], [2.084, 5.661, 9.661], [0.899, 9.18, 9.252], [7.376, 5.182, 8.502], [8.418, 6.011, 9.429], [0.251, 2.738, 13.533], [3.469, 1.872, 10.181], [4.849, 6.256, 22.679], [4.518, 8.005, 24.49], [3.37, 9.756, 24.064], [7.327, 4.506, 24.444], [6.098, 0.99, 20.8], [9.772, 8.008, 24.487], [7.37, 9.759, 22.484], [0.897, 4.472, 20.806], [0.706, 1.006, 22.958], [6.334, 6.837, 15.8], [5.963, 4.505, 22.966], [1.06, 6.192, 18.722], [3.373, 2.755, 24.062], [2.075, 4.511, 24.44], [3.403, 4.434, 20.084], [7.376, 6.25, 22.482], [3.468, 1.27, 20.12], [7.423, 9.748, 20.384], [4.846, 2.756, 22.671], [4.844, 9.758, 22.68], [10.097, 6.259, 22.674], [2.074, 1.006, 24.43], [9.771, 4.511, 24.491], [2.184, 9.691, 20.319], [3.582, 9.674, 18.681], [8.626, 6.256, 24.067], [5.961, 1.008, 22.969], [9.769, 1.002, 24.486], [8.624, 2.757, 24.072], [6.187, 8.099, 20.885], [2.121, 2.76, 22.478], [2.278, 2.855, 20.424], [2.372, 6.267, 20.213], [7.376, 2.756, 22.486], [4.176, 1.646, 17.173], [10.097, 2.76, 22.682], [0.979, 8.018, 20.732], [8.328, 2.69, 17.098], [10.09, 9.756, 22.669], [7.33, 8.006, 24.436], [6.917, 5.262, 14.834], [2.121, 9.753, 22.477], [2.125, 6.255, 22.478], [7.37, 2.618, 20.378], [7.454, 6.409, 20.276], [4.515, 1.01, 24.49], [4.802, 8.06, 19.213], [3.373, 6.255, 24.065], [3.497, 8.021, 20.719], [4.907, 0.885, 18.792], [10.432, 4.544, 18.808], [9.027, 5.728, 19.456], [6.527, 2.306, 18.574], [0.759, 9.896, 18.858], [0.712, 4.51, 22.963], [8.789, 4.451, 14.326], [2.077, 8.008, 24.434], [1.013, 0.982, 20.904], [8.96, 1.956, 15.346], [8.624, 9.755, 24.066], [7.327, 1.01, 24.445], [10.151, 1.115, 19.302], [8.584, 8.339, 19.684], [4.517, 4.502, 24.485], [0.71, 8.009, 22.959], [5.959, 8.007, 22.966], [1.082, 2.614, 18.776], [8.664, 0.83, 20.6], [6.298, 6.693, 18.736], [9.031, 0.804, 17.702], [6.8, 3.67, 16.177], [6.581, 4.499, 20.686], [6.198, 9.729, 18.693], [3.607, 6.674, 18.534], [8.176, 2.356, 12.948], [10.369, 7.851, 18.848], [0.485, 5.437, 9.507], [3.712, 7.064, 14.947], [5.022, 4.571, 17.975], [5.136, 4.782, 14.184], [5.582, 9.478, 11.744], [5.193, 2.013, 14.635], [1.348, 6.62, 15.184], [1.812, 0.559, 16.696], [7.736, 8.817, 16.629], [5.168, 5.052, 11.622], [9.692, 4.068, 17.061], [9.028, 2.991, 19.331]]}, "run_times": ["melt and quench of 2 cells with the learned potential PET-MAD, 64 runs (160 atoms): 1,938 to 5,224 s each on 4 vCPUs (AMD EPYC, Intel Xeon).", "r²SCAN relaxation, 127 runs (160 atoms): 118 to 1,087 s each on 16 vCPUs (AMD EPYC, Intel Xeon).", "HSE06 single point, 4 runs (160 atoms): 480 to 941 s each on 16 vCPUs (AMD EPYC, Intel Xeon)."]}